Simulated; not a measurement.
{"film": "amorphous In–Zn oxide (In:Zn = 1:1)", "defect": "one added H", "series": "Added H atoms in amorphous In–Zn oxide (In:Zn = 1:1), from site to site", "method": "Plane-wave PAW DFT in our DFT code, at the one k-point (¼, ¼, ¼) and at the film's own fixed lattice. r²SCAN found the structures, with the middle of a smooth cutoff at 330 eV in the searches and then at 540 eV. HSE06, DD-PBE0 and HISS are single points at those structures, at 510 eV. DD-PBE0 has 1/ε∞ = 0.248 of exact exchange, by the film's calculated ε∞, and HISS is a double range-separated hybrid. An even number of electrons was relaxed without spin, and then tested for a lower magnetic state in r²SCAN, but in the hybrids only at saddles with a narrow gap. \"HSE06, relaxed\" is no single point, but has each structure converged again in HSE06. At each charge DFT relaxed starting structures about the site, and for a full shell that stayed there a learned potential proposed more. The lowest form at the site was taken, which needn't be the lowest in the cell. Where hops were searched, it then settled, step by step, into any lower minimum that it reaches with its electrons kept, either over less than 0.2 eV or, if that minimum is no hop away, by a way no higher than its lowest hop. Values are for the settled form unless they say otherwise. H was searched throughout one sphere, of radius 3.5 Å about an O, so its forms lie at different places. At +1 it's a hydroxyl. At −1 it was searched as H⁻ on metal, and separately as a hydroxyl beside two electrons that metals trap within 4.2 Å of the H, and a level takes the lower of those in each method unless it says otherwise. That second search mostly began by drawing two metals together as the O between them made way. It had no learned potential, hops or settling, so how fast its form arises is unknown, and charge 0 wasn't started from it. A hop moves an O or H by over 1.5 Å to another site, or changes what an H is bonded to. It keeps any trapped electrons at every minimum and saddle on its way, and in r²SCAN has a barrier back of at least 0.15 eV. Its barrier is r²SCAN's highest saddle over the start, with no zero-point energy or correction for images. Where it has several, those within 0.1 eV of that one were tested too, and some lower ones, as where its prefactor is large. Its rate adds the waiting time over any of them that lengthens the wait by a quarter or more in some method. An untested one may still be the slowest. A rate is along that one way, and counts no time in any minimum but the start. A hop's end may fall further. A single hop may be undone, so these aren't the activation energies of diffusion. Climbing-image nudged elastic bands (NEBs) ran towards the likeliest neighbouring minima. A saddle was sought at each hump, and any that converged was relaxed down both sides, until saddles, or NEBs with no hump, joined the two ends, or a few rounds had run. The lowest hops found are given, with each sort of end in turn. Rates are from harmonic transition-state theory with quantum modes and no thermal expansion, times Skodje and Truhlar's tunnelling factor for a parabolic barrier. A prefactor is one saddle's rate divided by exp(−barrier/kT), so it includes the zero-point energy, which the barrier leaves out. Every method's rate has r²SCAN's prefactor, in which any other mode within 15 cm⁻¹ of zero counts as 15. The modes are the whole cell's, at the lower cutoff. Structures and charges are r²SCAN's. In, Ga and Zn count as bonded to O within 2.65, 2.35 and 2.5 Å, and to H within 2.45, 2.2 and 2.25. A bond to O is broken or made if it passes that by 0.15 Å on both sides. Coordinates are in Å from the O, the vacant site, the H or the middle of two H.", "film's_making": "The film is modelled by 7 cubic, periodic and stoichiometric cells of 162 atoms, with no surface and no hydrogen of their own. A learned potential cooled each from a melt, at 10 K/ps from 1,900 to 700 K, at no pressure. 5 more of this film's cells were dropped for beginning to crystallise. r²SCAN relaxed the cells to zero pressure, though a cube keeps a shear stress of about 1 GPa, and aged them: it put a vacancy (neutral, and +2) or a proton at each O, or a hydride beside each metal atom, relaxed, undid that and relaxed again, and kept any form that was over 0.04 eV lower with no O–O or metal–metal bond. A wider search can still find lower ones. A sputtered or ALD film isn't made so, and its structure may differ.", "known_errors": "At 34 sites r²SCAN's search was repeated with twice the effort and another seed. Of their 50 lowest barriers, 37 stayed within 0.05 eV. The rest moved by a median of 24%, and three several-fold, mostly as the defect began in another form. At the full cutoff and with opposite finite differences, 12 hops' r²SCAN prefactors moved by 0.08 of a decade (root mean square; 20%), but the harmonic approximation itself wasn't tested. Converged again in cells eight times as large, in r²SCAN at the lower cutoff, 61 barriers moved by 0.10 eV (root mean square; 12% of their mean), and most where the defect rearranges the film widely. Nine more had saddles whose filled level lay over r²SCAN's conduction edge or within 0.3 eV of it, and at least four of those ionised. Even with their electrons kept at the defect, the nine fell by 25% on average (17% in HSE06 at those structures), and two by over 75%. At the same structures, 31 r²SCAN barriers differed in VASP by 0.05 eV (root mean square; 6%). Against the RPA at the same structures, 36 barriers of defects with H were on average 12% lower in r²SCAN, and 7 to 8% in HSE06 and DD-PBE0, while HISS's scattered by 12%. For 24 of bare vacancies, the root mean square difference was 5% in HSE06 and DD-PBE0, 10% in r²SCAN and 14% in HISS. ", "lab_check": "We found no measurement of single hops in a film, or of H⁻'s, so only H⁺'s long-range diffusion was tested. For H⁺ in crystalline In₂O₃, HSE06's diffusivity at 450 °C was 6 times the measured one, within our bar of 30 times, but its activation energy was 44% (0.21 eV) too high, which misses our bar of 25%. In amorphous InGaZnO₄, HSE06's diffusivity (a geometric mean of eight cells) was off from four measured ones by a factor of 12 (from the logarithms' root mean square), within the bar of 30, being about 12 times too low at 100 °C and 19 times too high at 400. Its activation energy was 54% (0.44 eV) over the slope through those four, which misses the bar of 25%, and the other methods' were 46 to 68% over. The search was widened after the first comparison, in which HSE06 had a factor of 14 and 61%. The four are from one study, by way of a later paper's figure, of films rich in H whose ratio we took to be 1:1:1, and don't lie on one line: deuterium's slope up to 200 °C is 0.89 eV, and H's from 300 °C is 1.29. In crystalline ZnO, where we set no bar as measured slopes disagree, HSE06's diffusivity at 300 °C was about 85 times two measured ones, which traps may lower. Models of films' anneals and transistors' drift that were built on like calculations have missed their tests against measurements.", "cell": {"atoms": "In36 Zn36 O90", "side_Å": 12.68, "film's_density_g/cm³": 6.32}, "site": "cell 3, site 139, an O that was chosen at random, apart from its cell's others", "charges": [{"charge": "+1", "start": {"hydrogen_is": "a hydroxyl", "hydrogen": [{"nearest_O_Å": 1.04, "next_O_Å": 1.45, "between_those_O_Å": 2.49, "nearest_O's_metals": "In at 2.12 Å (5 O), In at 2.16 Å (5 O), Zn at 2.46 Å (5 O)", "Bader_charge_e": 0.62}]}, "search": "14 relaxations at neighbouring places, 47 NEBs and 52 saddles", "hops": [{"hop": "the proton moves to another O", "saddles_on_the_way": 5, "H_moves_Å": [3.68], "film's_change": {"furthest_move": "Zn by 1.17 Å", "move_over_0.5_Å": "4 Zn and 9 O", "bonds_broken": "5 Zn–O", "bonds_made": "2 In–O and 8 Zn–O"}, "saddle": {"its_unstable_mode_moves_most": "H", "hydrogen": [{"nearest_O_Å": 1.23, "next_O_Å": 1.26, "between_those_O_Å": 2.49, "nearest_O's_metals": "In at 2.10 Å (5 O), In at 2.11 Å (5 O), Zn at 2.45 Å (5 O)", "Bader_charge_e": 0.59}], "atoms_within_3.5_Å_of_the_moving_H_xyz": "H 0.00 0.00 0.00; O -0.40 -0.62 0.98; O 0.31 0.63 -1.04; Zn -0.72 2.19 -0.33; In -1.83 -1.55 -0.27; In 1.31 -1.82 0.89; O 0.03 -2.16 -1.09; O 2.41 -0.04 0.70; O -0.52 1.97 1.59; Zn 1.40 1.36 1.89; Zn -0.89 0.27 -2.64; In 2.47 0.55 -1.41; Zn -2.16 0.85 1.85; O -2.49 -0.60 -1.99; O -3.32 -0.40 0.69; O -2.54 2.11 -1.06", "imaginary_wavenumber_cm⁻¹": 1056}, "end": {"hydrogen_is": "a hydroxyl", "hydrogen": [{"nearest_O_Å": 0.991, "next_O_Å": 1.65, "between_those_O_Å": 2.61, "nearest_O's_metals": "Zn at 2.02 Å (4 O), In at 2.20 Å (6 O), Zn at 2.26 Å (5 O)", "Bader_charge_e": 0.6}]}, "end_over_the_start_eV": {"r²SCAN": 0.06, "HSE06": 0.15, "DD-PBE0": 0.15, "HISS": 0.24, "HSE06, relaxed": 0.13}, "barrier_eV": {"r²SCAN": 0.77, "HSE06": 0.85, "DD-PBE0": 0.85, "HISS": 0.96, "HSE06, relaxed": 0.85}, "barrier's_range_across_methods": {"eV": 0.19, "percent_of_their_mean": 22}, "repeats": [{"method": "Exact exchange with RPA correlation in our DFT code, on r²SCAN's orbitals, with a screening cutoff of 200 eV and at the same k-point and structures. The program warns of so coarse a mesh, but in one InGaZnO₄ cell a 2×2×2 one moved a level and two barriers by under 0.01 eV (about 1% of a barrier).", "barrier_eV": 0.82}], "zero-point_change_eV": -0.11, "rates": {"100 °C": {"prefactor_THz": 880.0, "log10_of_the_rate_per_second": {"r²SCAN": 4.5, "HSE06": 3.5, "DD-PBE0": 3.4, "HISS": 2.0, "HSE06, relaxed": 3.5}, "range_in_decades": 2.6, "H's_rate_over_D's": 3.7}, "250 °C": {"prefactor_THz": 290.0, "log10_of_the_rate_per_second": {"r²SCAN": 7.0, "HSE06": 6.3, "DD-PBE0": 6.2, "HISS": 5.2, "HSE06, relaxed": 6.3}, "range_in_decades": 1.8, "H's_rate_over_D's": 2.4}, "400 °C": {"prefactor_THz": 180.0, "log10_of_the_rate_per_second": {"r²SCAN": 8.5, "HSE06": 7.9, "DD-PBE0": 7.9, "HISS": 7.1, "HSE06, relaxed": 7.9}, "range_in_decades": 1.4, "H's_rate_over_D's": 1.9}}}, {"hop": "the proton moves to another O", "saddles_on_the_way": 5, "H_moves_Å": [2.81], "film's_change": {"furthest_move": "Zn by 1.18 Å", "move_over_0.5_Å": "4 Zn and 5 O", "bonds_broken": "1 In–O and 4 Zn–O", "bonds_made": "2 In–O and 6 Zn–O"}, "saddle": {"its_unstable_mode_moves_most": "H", "hydrogen": [{"nearest_O_Å": 1.13, "next_O_Å": 1.39, "between_those_O_Å": 2.52, "nearest_O's_metals": "Zn at 2.00 Å (4 O), In at 2.08 Å (5 O), In at 2.29 Å (5 O)", "Bader_charge_e": 0.6}], "atoms_within_3.5_Å_of_the_moving_H_xyz": "H 0.00 0.00 0.00; O 0.71 0.62 0.63; O -0.88 -0.63 -0.87; Zn 0.80 2.00 -0.81; In 0.88 -1.31 -1.76; In -0.83 1.03 1.97; O 1.75 0.61 -1.96; O 1.32 -2.51 -0.02; O -1.18 2.42 -0.95; Zn -0.06 -2.51 1.42; O -2.69 0.60 1.10; O -0.06 -1.02 2.81; In 2.43 0.54 2.12; Zn -2.91 1.51 -0.58; In -2.20 -0.81 -2.58; O -1.93 -2.73 1.03", "imaginary_wavenumber_cm⁻¹": 623}, "end": {"hydrogen_is": "a hydroxyl", "hydrogen": [{"nearest_O_Å": 1.012, "next_O_Å": 1.68, "between_those_O_Å": 2.69, "nearest_O's_metals": "Zn at 2.06 Å (4 O), In at 2.13 Å (5 O), In at 2.17 Å (5 O)", "Bader_charge_e": 0.62}]}, "end_over_the_start_eV": {"r²SCAN": 0.59, "HSE06": 0.72, "DD-PBE0": 0.71, "HISS": 0.86, "HSE06, relaxed": 0.72}, "barrier_eV": {"r²SCAN": 1.06, "HSE06": 1.22, "DD-PBE0": 1.22, "HISS": 1.39, "HSE06, relaxed": 1.22}, "barrier's_range_across_methods": {"eV": 0.33, "percent_of_their_mean": 27}, "zero-point_change_eV": -0.15, "rates": {"100 °C": {"prefactor_THz": 3000.0, "log10_of_the_rate_per_second": {"r²SCAN": 1.1, "HSE06": -1.0, "DD-PBE0": -1.0, "HISS": -3.3, "HSE06, relaxed": -1.0}, "range_in_decades": 4.4, "H's_rate_over_D's": 2.5}, "250 °C": {"prefactor_THz": 1200.0, "log10_of_the_rate_per_second": {"r²SCAN": 4.8, "HSE06": 3.4, "DD-PBE0": 3.3, "HISS": 1.7, "HSE06, relaxed": 3.3}, "range_in_decades": 3.2, "H's_rate_over_D's": 1.9}, "400 °C": {"prefactor_THz": 770.0, "log10_of_the_rate_per_second": {"r²SCAN": 6.9, "HSE06": 5.8, "DD-PBE0": 5.8, "HISS": 4.5, "HSE06, relaxed": 5.7}, "range_in_decades": 2.4, "H's_rate_over_D's": 1.6}}}, {"hop": "the proton moves to another O", "saddles_on_the_way": 4, "H_moves_Å": [3.31], "film's_change": {"furthest_move": "O by 0.90 Å", "move_over_0.5_Å": "3 O and 1 Zn", "bonds_broken": "1 Zn–O", "bonds_made": "1 In–O"}, "saddle": {"its_unstable_mode_moves_most": "H", "hydrogen": [{"nearest_O_Å": 0.976, "next_O_Å": 2.13, "between_those_O_Å": 2.89, "nearest_O's_metals": "Zn at 2.03 Å (5 O), Zn at 2.12 Å (4 O), Zn at 2.16 Å (4 O), Zn at 2.21 Å (5 O)", "Bader_charge_e": 0.57}], "atoms_within_3.5_Å_of_the_moving_H_xyz": "H 0.00 0.00 0.00; O -0.68 0.11 0.69; Zn -1.53 -0.82 -1.06; Zn 1.22 0.35 1.60; O 0.31 -1.49 -1.49; O 2.24 0.52 -0.09; O -0.44 2.19 -1.10; Zn -1.93 1.70 0.49; In 1.55 1.83 -1.67; O 1.35 -1.34 2.46; Zn -1.80 -0.46 2.51; In 2.50 -1.42 -1.30; O -2.39 -2.12 -0.03; O -1.81 -0.03 -2.80; Zn -0.92 -3.13 0.95", "imaginary_wavenumber_cm⁻¹": 313}, "end": {"hydrogen_is": "a hydroxyl", "hydrogen": [{"nearest_O_Å": 0.984, "next_O_Å": 1.75, "between_those_O_Å": 2.73, "nearest_O's_metals": "Zn at 1.94 Å (4 O), Zn at 1.99 Å (5 O), Zn at 2.01 Å (5 O)", "Bader_charge_e": 0.6}]}, "end_over_the_start_eV": {"r²SCAN": 0.53, "HSE06": 0.63, "DD-PBE0": 0.63, "HISS": 0.79, "HSE06, relaxed": 0.65}, "barrier_eV": {"r²SCAN": 1.34, "HSE06": 1.43, "DD-PBE0": 1.43, "HISS": 1.55, "HSE06, relaxed": 1.44}, "barrier's_range_across_methods": {"eV": 0.21, "percent_of_their_mean": 14}, "zero-point_change_eV": -0.03, "rates": {"100 °C": {"prefactor_THz": 140.0, "log10_of_the_rate_per_second": {"r²SCAN": -3.9, "HSE06": -5.2, "DD-PBE0": -5.2, "HISS": -6.7, "HSE06, relaxed": -5.3}, "range_in_decades": 2.8, "H's_rate_over_D's": 1.0}, "250 °C": {"prefactor_THz": 170.0, "log10_of_the_rate_per_second": {"r²SCAN": 1.3, "HSE06": 0.4, "DD-PBE0": 0.4, "HISS": -0.7, "HSE06, relaxed": 0.3}, "range_in_decades": 2.0, "H's_rate_over_D's": 1.0}, "400 °C": {"prefactor_THz": 190.0, "log10_of_the_rate_per_second": {"r²SCAN": 4.2, "HSE06": 3.6, "DD-PBE0": 3.6, "HISS": 2.7, "HSE06, relaxed": 3.5}, "range_in_decades": 1.5, "H's_rate_over_D's": 1.0}}}]}, {"charge": "−1", "start": {"hydrogen_is": "H on metal", "hydrogen": [{"nearest_O_Å": 2.421, "its_metals": "In at 1.84 Å (5 O), Zn at 1.93 Å (4 O)", "Bader_charge_e": -0.44}]}, "search": "22 relaxations at neighbouring places, 17 NEBs and 20 saddles", "ionising": "It can give electrons to the conduction band, as it becomes a hydroxyl. In r²SCAN the lowest such way found has its top 0.55 eV over the start. That is only an upper bound, and has no rate, since the band lies well over its true edge at this k-point.", "hops": [{"hop": "H moves among the metals", "saddles_on_the_way": 1, "H_moves_Å": [3.8], "film's_change": {"furthest_move": "O by 1.64 Å", "move_over_0.5_Å": "1 O and 1 Zn", "bonds_broken": "3 Zn–O", "bonds_made": "2 Zn–O"}, "saddle": {"its_unstable_mode_moves_most": "H", "hydrogen": [{"nearest_O_Å": 2.13, "its_metals": "Zn at 1.70 Å (4 O), In at 1.97 Å (5 O), Zn at 2.23 Å (5 O)", "Bader_charge_e": -0.42}], "atoms_within_3.5_Å_of_the_moving_H_xyz": "H 0.00 0.00 0.00; Zn -1.51 0.75 -0.17; In 1.21 0.92 -1.26; O 1.06 -1.33 -1.28; O -1.23 -0.02 1.82; Zn 0.67 0.66 2.03; Zn 1.53 -1.73 0.68; O -0.30 2.37 -0.46; O 2.36 1.13 0.47; In -0.94 -1.77 -2.02; O -2.38 -0.26 -1.61; O 1.79 -0.88 2.42; O -1.83 -2.67 -0.32; In -1.64 -2.09 1.91; O 0.33 -3.06 1.48", "imaginary_wavenumber_cm⁻¹": 124}, "end": {"hydrogen_is": "H on metal", "hydrogen": [{"nearest_O_Å": 2.276, "its_metals": "Zn at 1.69 Å (4 O), In at 1.94 Å (5 O), In at 1.99 Å (6 O)", "Bader_charge_e": -0.46}]}, "end_over_the_start_eV": {"r²SCAN": -0.01, "HSE06": 0.03, "DD-PBE0": 0.02, "HISS": 0.09}, "barrier_eV": {"r²SCAN": 0.5, "HSE06": 0.51, "DD-PBE0": 0.52, "HISS": 0.6, "HSE06, relaxed": 0.51}, "barrier's_range_across_methods": {"eV": 0.1, "percent_of_their_mean": 19}, "zero-point_change_eV": -0.05, "rates": {"100 °C": {"prefactor_THz": 54.0, "log10_of_the_rate_per_second": {"HSE06": 6.8, "DD-PBE0": 6.8, "HISS": 5.6, "HSE06, relaxed": 6.8}, "range_in_decades": 1.2, "H's_rate_over_D's": 1.0}, "250 °C": {"prefactor_THz": 47.0, "log10_of_the_rate_per_second": {"HSE06": 8.7, "DD-PBE0": 8.7, "HISS": 7.8, "HSE06, relaxed": 8.7}, "range_in_decades": 0.9, "H's_rate_over_D's": 1.1}, "400 °C": {"prefactor_THz": 45.0, "log10_of_the_rate_per_second": {"HSE06": 9.8, "DD-PBE0": 9.8, "HISS": 9.1, "HSE06, relaxed": 9.8}, "range_in_decades": 0.7, "H's_rate_over_D's": 1.1}}, "notes": ["At the saddle, in r²SCAN, the highest filled level lies over the conduction edge or within 0.3 eV of it, so in a larger cell the band may take its electrons.", "At the end, relaxing in HSE06 led to another structure, with a move of 0.5 Å, so that has no value."]}, {"hop": "H moves among the metals", "saddles_on_the_way": 2, "H_moves_Å": [2.51], "film's_change": {"furthest_move": "O by 2.10 Å", "move_over_0.5_Å": "4 O and 1 Zn", "bonds_broken": "1 In–O and 4 Zn–O", "bonds_made": "4 Zn–O"}, "saddle": {"its_unstable_mode_moves_most": "O", "hydrogen": [{"nearest_O_Å": 2.262, "its_metals": "Zn at 1.79 Å (4 O), In at 1.84 Å (5 O)", "Bader_charge_e": -0.35}], "moving_O's_metals": "Zn at 1.96 Å (5 O), In at 2.02 Å (5 O), In at 2.18 Å (5 O)", "atoms_within_3.5_Å_of_the_moving_O_xyz": "O 0.00 0.00 0.00; Zn -1.19 1.41 0.67; In -1.04 -0.81 -1.54; In 1.94 -0.98 -0.12; H 1.22 -1.07 1.58; O 0.52 2.60 0.48; O 0.93 -1.30 -2.20; O -2.68 0.34 -0.68; O -1.26 0.71 2.55; Zn -1.60 -1.16 2.22; Zn 0.27 2.76 -1.41; Zn 2.44 2.12 0.67; O 3.24 0.66 -0.54; O -1.27 -2.91 -1.14; In 0.74 1.00 3.20", "imaginary_wavenumber_cm⁻¹": 80}, "end": {"hydrogen_is": "H on metal", "hydrogen": [{"nearest_O_Å": 2.417, "its_metals": "In at 1.91 Å (5 O), In at 2.05 Å (5 O)", "Bader_charge_e": -0.44}]}, "end_over_the_start_eV": {"r²SCAN": 0.27, "HSE06": 0.22, "DD-PBE0": 0.22, "HISS": 0.21, "HSE06, relaxed": 0.23}, "barrier_eV": {"r²SCAN": 0.6, "HSE06": 0.59, "DD-PBE0": 0.59, "HISS": 0.58, "HSE06, relaxed": 0.58}, "barrier's_range_across_methods": {"eV": 0.02, "percent_of_their_mean": 3}, "zero-point_change_eV": 0.01, "rates": {"100 °C": {"prefactor_THz": 15.0, "log10_of_the_rate_per_second": {"HSE06": 5.2, "DD-PBE0": 5.2, "HISS": 5.3, "HSE06, relaxed": 5.3}, "range_in_decades": 0.1, "H's_rate_over_D's": 1.0}, "250 °C": {"prefactor_THz": 17.0, "log10_of_the_rate_per_second": {"HSE06": 7.6, "DD-PBE0": 7.5, "HISS": 7.6, "HSE06, relaxed": 7.6}, "range_in_decades": 0.1, "H's_rate_over_D's": 1.0}, "400 °C": {"prefactor_THz": 17.0, "log10_of_the_rate_per_second": {"HSE06": 8.8, "DD-PBE0": 8.8, "HISS": 8.9, "HSE06, relaxed": 8.9}, "range_in_decades": 0.1, "H's_rate_over_D's": 1.0}}, "notes": ["At the saddle, in r²SCAN, the highest filled level lies over the conduction edge or within 0.3 eV of it, so in a larger cell the band may take its electrons."]}], "notes": ["The search also has a saddle that r²SCAN converged from a structure to which HSE06 had carried a higher one."]}], "note_on_the_runs": "A run of rough relaxations has up to four, with the time of all and the steps of the longest.", "run_times": ["rough r²SCAN relaxations of a search, in our DFT code, 10 runs (163 atoms): 125 to 472 s each on 8 vCPUs (AMD EPYC, Intel Xeon).", "rough r²SCAN bands, with their saddles and descents, in our DFT code, 64 runs (163 atoms): 88 to 2,994 s each on 8 vCPUs (AMD EPYC, Intel Xeon).", "r²SCAN saddle search and single point, in our DFT code, 7 runs (163 atoms): 173 to 585 s each on 8 vCPUs (AMD EPYC, Intel Xeon).", "single points in HSE06, DD-PBE0, HISS, with the search for lower states, in our DFT code, 8 runs (163 atoms): 34 to 87 s each on one H200.", "HSE06 saddle search and single point, in our DFT code, 5 runs (163 atoms): 24 to 76 s each on one H200.", "r²SCAN relaxation and single point, in our DFT code, 5 runs (163 atoms): 146 to 295 s each on 8 vCPUs (AMD EPYC, Intel Xeon).", "HSE06 relaxation and single point, in our DFT code, 4 runs (163 atoms): 20 to 27 s each on one H200.", "the whole cell's rough r²SCAN force constants, by finite differences, in our DFT code, 6 runs (163 atoms): 151 to 162 s each on one H200.", "single point with r²SCAN, then the RPA, in our DFT code, 3 runs (163 atoms): 79 to 82 s each on one H200.", "a rough r²SCAN saddle and its descents, in our DFT code (163 atoms): 5,825 s on 4 vCPUs (Intel Xeon).", "single points in HSE06, DD-PBE0, HISS, with the search for lower states, in our DFT code, 2 runs (163 atoms): 36 to 89 s each on one H100.", "HSE06 saddle search and single point, in our DFT code (163 atoms): 27 s on one H100.", "HSE06 relaxation and single point, in our DFT code (163 atoms): 25 s on one H100.", "the whole cell's rough r²SCAN force constants, by finite differences, in our DFT code (163 atoms): 187 s on one H100."]}